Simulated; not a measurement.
{"formula": "ScCo2CP", "space_group": "Cmcm", "property": "orbital make-up of the electronic states", "method": {"name": "r²SCAN, with Löwdin's projections of the states", "program": "our DFT code", "known_error": "In our tests on 61 crystals, our DFT code and VASP agreed within 0.05 eV on a centre and 1 point on a share nine times in ten, but another choice of orbitals often changes a share by 10 to 60% of itself, and typically moves a centre by 0.1 eV, or by 0.3 for an early metal's d and 0.7 for a metal's p."}, "notes": ["Our DFT code projects the states on free atoms' orbitals, made orthogonal by Löwdin's method, and our own script averages over energy, so counts and shares are approximate.", "A shell's centre is the mean energy of the middle 80% of its filled states, over all its element's atoms, and its marks are the means around their 10% and 90% points. Its count includes its share of the bonds, so a formally empty shell has one too.", "Energies are from the Fermi level, and states are counted down to −12 eV, or −17 for Sc 3d, C 2p and P 3p. A shell may have gaps between its marks, so its centre is a mean and needn't be a level. Weight in a distant band can pull a mark far out, and the centre too.", "Densities of states are of both spins, and are converged to about 5%, except beside narrow peaks and in dips. Those at the Fermi level are averaged over about 0.1 eV, so beside a steep edge they take in its tail.", "The rest of the states lies in shells that aren't named, such as most elements' outer s, or in no orbital, as between the atoms. Most metals' empty p shells aren't projected on, so their neighbours' counts and shares take in part of that weight.", "The d shell of Sc is wide enough to take in part of the neighbours' states, so its weight in the filled states and at the Fermi level can be too high.", "The remaining notes are on the crystal's structure and ground state.", "r²SCAN puts the magnetic metals Cr, Fe and Co too low in energy beside many of their compounds, so one that has been made can seem unstable, most of all where that element is among its competing phases."], "caution": "The crystal's structure or ground state is in some doubt; see the notes after the results.", "structure": {"cell": {"a": 3.461, "b": 10.409, "c": 6.409}, "sites": [["Sc", "4c", 0, 0.4643, 0.25], ["Co", "8f", 0, 0.1651, 0.053], ["C", "4a", 0, 0, 0], ["P", "4c", 0, 0.7339, 0.25]], "relaxed_in": "r²SCAN", "starting_structure": "a calculated one, made by putting other elements into a structure from the Materials Project or the Crystallography Open Database and relaxing it with the learned potential PET-OMat"}, "values": {"filled_shells": {"Sc 3d": {"electrons_per_atom": 1.9, "centre_eV": null, "lower_mark_eV": null, "upper_mark_eV": -0.5}, "Co 3d": {"electrons_per_atom": 7.9, "centre_eV": -2.76, "lower_mark_eV": -5.4, "upper_mark_eV": -0.9}, "C 2p": {"electrons_per_atom": 3.3, "centre_eV": -4.55, "lower_mark_eV": -6.2, "upper_mark_eV": -1.9}, "P 3p": {"electrons_per_atom": 3.7, "centre_eV": -5.55, "lower_mark_eV": -7.2, "upper_mark_eV": -2.8}}, "states_at_the_fermi_level_per_eV_per_atom": 0.68, "mean_states_per_eV_per_atom_in_ranges_from_the_fermi_level": {"−1.5 to 0 eV": 0.62, "−0.3 to 0 eV": 0.54, "0 to 0.3 eV": 0.76, "0 to 1.5 eV": 0.59}, "shares_at_the_fermi_level_percent": {"Co 3d": 58, "Sc 3d": 21, "C 2p": 12, "P 3p": 6, "the rest": 4}, "states_at_the_fermi_level_per_eV_per_atom_of_its_element": {"Sc 3d": 0.7, "Co 3d": 0.99, "C 2p": 0.4, "P 3p": 0.19}}, "ground_state": {"method": "r²SCAN", "program": "our DFT code", "energy_above_hull_meV_per_atom": 50, "magnetic_order": "ferromagnetic", "kind_of_order_is_decided_in_this_method": false}, "notes_on_the_results": {"notes": ["Part of Sc 3d lies far down, among the s bands, which pull its lower mark down to −9.5 eV, and can pull its centre too, which comes out at −3.32 eV, so neither is given as a value.", "Within 1.5 eV of the Fermi level the density of states, per eV and atom and averaged over about 0.1 eV, is highest (1.20) at the lower end of that range. Within 1.5 eV of the Fermi level it is lowest (0.36) at −0.50 eV.", "The remaining notes are on the crystal's structure and ground state.", "The magnetic order is undecided, since the lowest states are too close to rank with confidence. DFT often gives a metal weak moments that the real one lacks, so this one's may not be real."]}, "run_times": {"this_property": ["Our DFT code, r²SCAN single point with density of states (10 atoms, 726 k-points, 4,000-point k-mesh for the density of states, spin-polarised): 89 s on 16 vCPUs (AMD EPYC)."]}}